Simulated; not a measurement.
{"formula": "LaNiGe2", "space_group": "Cmmm", "property": "optical response and colour of a metal", "method": {"name": "r²SCAN", "program": "dft", "known_error": "In our tests on 21 metals, its reflectance near 633 nm missed the measured one by 4 percentage points in the median, but by 19 to 28 in copper, TiN and AuAl₂, and in an earlier test by 38 in VN."}, "notes": ["The spectrum is that of independent particles, without local fields or spin–orbit coupling. The free electrons' damping isn't calculated, but taken as 0.1 eV. The transitions between bands are smeared by 0.1 eV, and their lifetimes, which would smooth peaks and dips, are left out.", "A reflectance is a flat surface's at normal incidence, and the colour is that of its mirror reflection in daylight. They and ε are means over polarisations. The film is free-standing and has that mean ε, and the sunlight is AM1.5G. The sphere is far smaller than the wavelength, and a value for a range is a mean over photon energy. The dip is the lowest clear local minimum from 390 to 750 nm, and its place is only rough.", "r²SCAN misplaces the f levels of La, so the transitions from or to them are unreliable.", "The lowest plasmon is taken as the first energy at which ε₁ rises through zero with an ε₂ under 2, or under 5 if that zero is sharp. The strongest peak of energy loss can lie far higher. Over 8 eV ε₁ often grazes zero, so the plasmon can be many eV wide, and another zero could have counted. Its energy hasn't been tested against measurement."], "structure": {"cell": {"a": 4.209, "b": 17.087, "c": 4.327}, "sites": [["La", "4i", 0, 0.3556, 0], ["Ni", "4j", 0, 0.0715, 0.5], ["Ge", "2a", 0, 0, 0], ["Ge", "2c", 0.5, 0, 0.5], ["Ge", "4j", 0, 0.2083, 0.5]], "relaxed_in": "r²SCAN", "starting_structure": "a calculated one from the Alexandria database"}, "values": {"unscreened_plasma_energy_of_free_electrons_eV": 3.87, "least_unscreened_plasma_energy_over_polarisations_eV": 2.16, "polarisation_of_plasmon_and_onset": "along a", "lowest_plasmon_eV": 14.83, "interband_onset_eV": null, "reflectance_percent": {"450 nm": 41, "550 nm": 51, "633 nm": 54, "650 nm": 54}, "permittivity_at_633_nm": {"ε1": -0.83, "ε2": 18}, "dip_in_reflectance": {"wavelength_nm": 430, "reflectance_percent": 39}, "interband_ε2": {"0.5 eV": 45, "0.75 eV": 34, "1 eV": 29, "1.25 eV": 23, "1.5 eV": 20, "2 eV": 17, "3 eV": 11, "5 eV": 11}, "plasmonic_quality_−ε1/ε2_at_633_nm": 0.05, "colour_CIELAB": {"L*": 76, "a*": -1, "b*": 10, "C*": 10}, "sunlight_absorbed_by_an_opaque_piece_percent": 45, "daylight_through_a_10_nm_film_percent": 29, "width_of_hyperbolic_range_eV": 0.0, "absorption_of_a_small_sphere_in_water_um2_per_um3": {"400 to 700 nm": 18, "700 to 1350 nm": 5.5}, "mean_interband_ε2_from_800_to_2500_nm": 29}, "ground_state": {"method": "r²SCAN", "program": "dft", "energy_above_hull_meV_per_atom": 63, "magnetic_order": "none"}, "notes_on_the_results": {"notes": ["The free electrons' plasma energy is 3.87 eV (4.8 along a, 2.2 along b and 4.1 along c). The plasmon is given for light polarised along a, where the crystal conducts best. That polarisation's ε₁ first rises through zero at 2.09 eV, but with an ε₂ of 14 that is too damped to count as a plasmon. The lowest zero that is sharp, or has little loss, is the plasmon at 14.83 eV.", "For light polarised along a, the ε₂ of the transitions between bands is already over 1 at 0.3 eV, the lowest energy that is looked at, so no onset is given. A clear window, in which it stays under 1 just above the plasmon, is looked for only where the plasmon lies under 5 eV.", "At 633 nm, by axis, ε is −1.4 + 15i along a, 4.5 + 23i along b and −5.6 + 17i along c. Depending on the polarisation, it reflects 51% along a, 53% along b and 59% along c, a contrast of 8 points.", "The absorption of a small sphere of it in water has no strong, clear peak between 0.5 and 5 eV, but rises to 48 μm² per μm³ by 5 eV. The sphere's plasmon needs ε₁ near −3.5 and a small ε₂.", "From 0.50 eV to 2.75 eV, ε₁ is negative for one polarisation and positive for another, and that is the widest of several such stretches. But to count as hyperbolic it has to be larger in size than ε₂ in both, and no such range is 0.05 eV wide. Within that stretch it comes nearest at 1.48 eV, where ε is −11 + 17i along a, 13 + 21i along b and 2.7 + 23i along c.", "The remaining notes are on the crystal's structure and ground state.", "The crystal lies 63 meV per atom above another structure of this formula, one from the Materials Project in space group Cmcm."]}, "run_times": {"this_property": ["r²SCAN single point with independent-particle optics (8 atoms, 384 k-points, 192-point k-mesh for the optics, 138 bands, k·p interpolation between the k-points): 2.6 min on 4 vCPUs (Intel Xeon)."]}}